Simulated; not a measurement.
{"formula": "Ca2Au2Ga", "space_group": "Immm", "property": "optical response and colour of a metal", "method": {"name": "r²SCAN", "program": "dft", "known_error": "In our tests on 21 metals, its reflectance near 633 nm missed the measured one by 4 percentage points in the median, but by 19 to 28 in copper, TiN and AuAl₂, and in an earlier test by 38 in VN."}, "notes": ["The spectrum is that of independent particles, without local fields or spin–orbit coupling. The free electrons' damping isn't calculated, but taken as 0.1 eV. The transitions between bands are smeared by 0.1 eV, and their lifetimes, which would smooth peaks and dips, are left out.", "A reflectance is a flat surface's at normal incidence, and the colour is that of its mirror reflection in daylight. They and ε are means over polarisations. The film is free-standing and has that mean ε, and the sunlight is AM1.5G. The sphere is far smaller than the wavelength, and a value for a range is a mean over photon energy.", "r²SCAN puts the filled d bands of Au too high, so any transitions from them begin too low, in a true metal by some tenths of an eV.", "The lowest plasmon is taken as the first energy at which ε₁ rises through zero with an ε₂ under 2, or under 5 if that zero is sharp. The strongest peak of energy loss can lie far higher. Over 8 eV ε₁ often grazes zero, so the plasmon can be many eV wide, and another zero could have counted. Its energy hasn't been tested against measurement."], "structure": {"cell": {"a": 4.247, "b": 6.099, "c": 8.91}, "sites": [["Ca", "4i", 0, 0, 0.2991], ["Au", "4g", 0, 0.2671, 0], ["Ga", "2b", 0, 0.5, 0.5]], "relaxed_in": "r²SCAN", "starting_structure": "a calculated one from the Alexandria database"}, "values": {"unscreened_plasma_energy_of_free_electrons_eV": 4.86, "least_unscreened_plasma_energy_over_polarisations_eV": 3.32, "polarisation_of_plasmon_and_onset": "along a", "lowest_plasmon_eV": 11.2, "interband_onset_eV": null, "reflectance_percent": {"450 nm": 65, "550 nm": 73, "633 nm": 72, "650 nm": 72}, "permittivity_at_633_nm": {"ε1": -15, "ε2": 8.1}, "interband_ε2": {"0.5 eV": 51, "0.75 eV": 66, "1 eV": 51, "1.25 eV": 37, "1.5 eV": 24, "2 eV": 7.4, "3 eV": 3.3, "5 eV": 5.4}, "plasmonic_quality_−ε1/ε2_at_633_nm": 1.9, "colour_CIELAB": {"L*": 88, "a*": -3, "b*": 6, "C*": 7}, "sunlight_absorbed_by_an_opaque_piece_percent": 28, "daylight_through_a_10_nm_film_percent": 44, "width_of_hyperbolic_range_eV": 0.0, "absorption_of_a_small_sphere_in_water_um2_per_um3": {"400 to 700 nm": 33, "700 to 1350 nm": 4.8}, "mean_interband_ε2_from_800_to_2500_nm": 47}, "ground_state": {"method": "r²SCAN", "program": "dft", "energy_above_hull_meV_per_atom": 70, "magnetic_order": "none"}, "notes_on_the_results": {"notes": ["The free electrons' plasma energy is 4.86 eV (5.8 along a, 5.1 along b and 3.3 along c). The plasmon is given for light polarised along a, where the crystal conducts best. That polarisation's ε₁ first rises through zero at 3.78 eV, but with an ε₂ of 3.1 that is too damped to count as a plasmon. With such a loss a zero counts only if its width is under a fifth of its energy, and this one's width is 2.46 eV. The lowest zero that is sharp, or has little loss, is the plasmon at 11.20 eV.", "Up to 8 eV, the mean ε₂ of the transitions between bands has local peaks of 66 at 0.8 eV and 5.7 at 5.6 eV. For light polarised along a, the ε₂ of the transitions between bands is already over 1 at 0.3 eV, the lowest energy that is looked at, so no onset is given. A clear window, in which it stays under 1 just above the plasmon, is looked for only where the plasmon lies under 5 eV.", "At 633 nm, by axis, ε is −21 + 5.9i along a, −24 + 10i along b and −0.49 + 8.1i along c. Depending on the polarisation, it reflects 89% along a, 86% along b and 40% along c, a contrast of 49 points.", "Between 0.5 and 5 eV, a small sphere of it in water absorbs with its most prominent peak at 3.36 eV, where its cross-section for each volume is 88 μm² per μm³ and ε is −2.5 + 2.4i for the polarisation that absorbs most. The sphere's plasmon needs ε₁ near −3.5 and a small ε₂.", "From 4.82 eV to 5.82 eV, ε₁ is negative for one polarisation and positive for another, and that is the widest of several such stretches. But to count as hyperbolic it has to be larger in size than ε₂ in both, and no such range is 0.05 eV wide. Within that stretch it comes nearest at 5.24 eV, where ε is −0.06 + 5.0i along a, −2.1 + 4.9i along b and 4.2 + 5.9i along c."]}, "run_times": {"this_property": ["r²SCAN single point with independent-particle optics (5 atoms, 576 k-points, 288-point k-mesh for the optics, 80 bands, k·p interpolation between the k-points): 97 s on 4 vCPUs (Intel Xeon)."]}}